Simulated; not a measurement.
{"formula": "Ba5Ge2Si", "space_group": "I4/mcm", "property": "optical response and colour of a metal", "method": {"name": "r²SCAN", "program": "dft", "known_error": "In our tests on 21 metals, its reflectance near 633 nm missed the measured one by 4 percentage points in the median, but by 19 to 28 in copper, TiN and AuAl₂, and in an earlier test by 38 in VN."}, "notes": ["The spectrum is that of independent particles, without local fields or spin–orbit coupling. The free electrons' damping isn't calculated, but taken as 0.1 eV. The transitions between bands are smeared by 0.1 eV, and their lifetimes, which would smooth peaks and dips, are left out.", "A reflectance is a flat surface's at normal incidence, and the colour is that of its mirror reflection in daylight. They and ε are means over polarisations. The film is free-standing and has that mean ε, and the sunlight is AM1.5G. The sphere is far smaller than the wavelength, and a value for a range is a mean over photon energy.", "The lowest plasmon is taken as the first energy at which ε₁ rises through zero with an ε₂ under 2, or under 5 if that zero is sharp. The strongest peak of energy loss can lie far higher. Over 8 eV ε₁ often grazes zero, so the plasmon can be many eV wide, and another zero could have counted. Its energy hasn't been tested against measurement."], "values": {"unscreened_plasma_energy_of_free_electrons_eV": 1.36, "least_unscreened_plasma_energy_over_polarisations_eV": 0.85, "polarisation_of_plasmon_and_onset": "across c", "lowest_plasmon_eV": 9.42, "interband_onset_eV": null, "reflectance_percent": {"450 nm": 37, "550 nm": 47, "633 nm": 44, "650 nm": 44}, "permittivity_at_633_nm": {"ε1": 6.0, "ε2": 15}, "interband_ε2": {"0.5 eV": 7.8, "0.75 eV": 11, "1 eV": 15, "1.25 eV": 12, "1.5 eV": 13, "2 eV": 15, "3 eV": 10, "5 eV": 5.5}, "colour_CIELAB": {"L*": 73, "a*": -4, "b*": 9, "C*": 10}, "sunlight_absorbed_by_an_opaque_piece_percent": 58, "daylight_through_a_10_nm_film_percent": 32, "width_of_hyperbolic_range_eV": 0.0, "absorption_of_a_small_sphere_in_water_um2_per_um3": {"400 to 700 nm": 18, "700 to 1350 nm": 4.9}, "mean_interband_ε2_from_800_to_2500_nm": 12}, "structure": {"cell": {"a": 8.578, "c": 16.509}, "sites": [["Ba", "4c", 0, 0, 0], ["Ba", "16l", 0.1827, 0.6827, 0.1417], ["Ge", "8h", 0.3934, 0.8934, 0], ["Si", "4a", 0, 0, 0.25]], "relaxed_in": "r²SCAN", "starting_structure": "a calculated one from the Alexandria database"}, "ground_state": {"method": "r²SCAN", "program": "dft", "energy_above_hull_meV_per_atom": 50, "magnetic_order": "none"}, "notes_on_the_results": {"notes": ["The free electrons' plasma energy is 1.36 eV (1.6 across c and 0.8 along c). The plasmon is given for light polarised across c, where the crystal conducts best. That polarisation's ε₁ first rises through zero at 0.31 eV, but with an ε₂ of 13 that is too damped to count as a plasmon. The lowest zero that is sharp, or has little loss, is the plasmon at 9.42 eV.", "Up to 8 eV, the mean ε₂ of the transitions between bands has local peaks of 15 at 1.0 eV and 16 at 1.8 eV. For light polarised across c, the ε₂ of the transitions between bands is already over 1 at 0.3 eV, the lowest energy that is looked at, so no onset is given. A clear window, in which it stays under 1 just above the plasmon, is looked for only where the plasmon lies under 5 eV.", "The absorption of a small sphere of it in water has no strong, clear peak between 0.5 and 5 eV, but rises to 91 μm² per μm³ by 5 eV. The sphere's plasmon needs ε₁ near −3.5 and a small ε₂.", "From 2.29 eV to 2.46 eV, ε₁ is negative for one polarisation and positive for another, and that is the widest of several such stretches. But to count as hyperbolic it has to be larger in size than ε₂ in both, and no such range is 0.05 eV wide. Within that stretch it comes nearest at 2.36 eV, where ε is −0.78 + 12i across c and 2.0 + 14i along c."]}, "run_times": {"this_property": ["r²SCAN single point with independent-particle optics (16 atoms, 5×5×5 k-mesh, 292 bands, k·p interpolation between the k-points): 3.3 min on 4 vCPUs (AMD EPYC)."]}}